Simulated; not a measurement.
{"formula": "VF4", "space_group": "Pmna", "property": "magnetic ground state among collinear orders", "method": {"name": "r²SCAN+U+rVV10 (U = 1 eV on V)", "program": "dft", "known_error": "On oxides and halides with a U in our tests, it told rightly whether a magnet has a net moment or is an antiferromagnet in 158 of 184, missed measured ordered moments by 0.3 μB on average, and gave an order to 10 of 11 that really have none. Its competing phases and elements may have used one too. Put on one zero, their energies agreed within 0.13 meV per atom in nine of ten, but about one magnetic run in fifty ended in another state."}, "notes": ["The moments are spins alone, and a site's is that within a sphere whose radius is about 0.4 of its atom's shortest bond.", "A label such as F2 counts that element's sites, in the structure's order.", "In our tests on five chlorides and bromides, the gap in r²SCAN with a U was up to 1.5 eV too narrow. We have tested no fluoride, whose gap may be several eV too narrow.", "A U can give moments to a compound with one d electron that really has none, as it does the metal SrVO₃, and VO₂, whose ions really pair."], "caution": "Some of these results are doubtful; see the notes after them.", "values": {"magnetic_order": "antiferromagnetic", "kind_of_order_is_decided_in_this_method": true, "net_moment_μB_per_formula_unit": 0.0, "site_moments_μB": {"V": [0.75, -0.75], "F2": [0.05, -0.05]}, "list_of_orders": [{"order": "spins opposed in all of the V–V pairs at 3.58 Å, none at 4.57 Å and all at 4.80 Å", "energy_meV_per_magnetic_atom": -8.3}, {"order": "the ground state's order (spins opposed in all of the V–V pairs at 3.58 Å, none at 4.57 Å and none at 4.80 Å)", "energy_meV_per_magnetic_atom": -8.3}, {"order": "spins opposed in half of the V–V pairs at 3.58 Å, none at 4.57 Å and all at 4.80 Å", "energy_meV_per_magnetic_atom": -4.2}, {"order": "spins opposed in half of the V–V pairs at 3.58 Å, none at 4.57 Å and none at 4.80 Å", "energy_meV_per_magnetic_atom": -4.2}, {"order": "parallel spins", "energy_meV_per_magnetic_atom": 0}]}, "structure": {"cell": {"a": 5.511, "b": 4.808, "c": 4.572}, "sites": [["V", "2a", 0, 0, 0], ["F", "4g", 0.25, 0.1498, 0.25], ["F", "4h", 0, 0.3004, 0.7922]], "relaxed_in": "r²SCAN+U+rVV10 (U = 1 eV on V)", "starting_structure": "a calculated one from the Materials Project"}, "ground_state": {"method": "r²SCAN+U+rVV10", "program": "dft", "energy_above_hull_meV_per_atom": 11}, "notes_on_the_results": {"notes": ["By their coarse meshes of k-points, the list's energies can be several meV off.", "The crystal lies 11 meV per atom above another structure of this formula, a measured one (COD 1539645) in space group P2_1/c.", "Spins are opposed in all of the V–V pairs at 3.58 Å and in none at 4.57 Å. The spins form alternating (100) layers, 2.8 Å apart.", "This is the lowest state found from 11 collinear starts. The list's distances and energies, per V, are from rougher runs with fewer k-points, on the structure relaxed from parallel spins. With the two compared states relaxed and with the full k-points, this state lies 8.4 meV per V below parallel spins. The list leaves out further states, from −4.1 up.", "The electrons with a U may settle in several states, and this is the lowest that a search found in this cell."]}}